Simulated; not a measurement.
{"formula": "SrNbO3", "space_group": "Pnma", "property": "electric field gradients and quadrupole couplings", "method": {"name": "r²SCAN", "program": "dft", "known_error": "In our tests on 74 crystals, 83 quadrupole couplings of various elements lay typically 10% from the measured ones, and within 25% four times in five, though small ones can be far off."}, "notes": ["The gradients are for atoms at rest. Vzz is the tensor's principal value of largest size. A coupling is the size of eQVzz/h, for the isotope's tabulated quadrupole moment Q (Stone, IAEA, INDC(NDS)-0833, 2021). A site's number counts its element's sites in the structure's order."], "caution": "Some of these results are doubtful; see the notes after them.", "structure": {"cell": {"a": 5.694, "b": 8.063, "c": 5.699}, "sites": [["Sr", "4c", 0.0125, 0.25, 0.5008], ["Nb", "4a", 0, 0, 0], ["O", "4c", 0.4965, 0.25, 0.4665], ["O", "8d", 0.2257, 0.5171, 0.2744]], "relaxed_in": "r²SCAN", "starting_structure": "a measured one from the Crystallography Open Database"}, "values": {"sites": {"Sr": {"Vzz_1e21_V_per_m2": 3.21, "asymmetry": 0.57, "isotope": "87Sr", "quadrupole_coupling_size_MHz": 23.6, "highest_NQR_line_MHz": 3.83}, "Nb": {"Vzz_1e21_V_per_m2": -0.56, "asymmetry": 0.35, "Vzz_axis": "at 18° to its shortest bond (to O)", "isotope": "93Nb", "quadrupole_coupling_size_MHz": 4.34, "highest_NQR_line_MHz": 0.717}, "O1": {"Vzz_1e21_V_per_m2": 0.28, "asymmetry": 0.2, "isotope": "17O", "quadrupole_coupling_size_MHz": 0.174, "highest_NQR_line_MHz": 0.052}, "O2": {"Vzz_1e21_V_per_m2": 0.32, "asymmetry": 0.66, "isotope": "17O", "quadrupole_coupling_size_MHz": 0.196, "highest_NQR_line_MHz": 0.055}}}, "ground_state": {"method": "r²SCAN", "program": "dft", "energy_above_hull_meV_per_atom": 0, "magnetic_order": "none"}, "notes_on_the_results": {"notes": ["At Nb, a coarser mesh of k-points changes the gradient by 22%.", "By Löwdin's projections, Nb's d orbitals hold 3.39 electrons, and dxy + dx²−y² − (dxz + dyz)/2 − dz² is −0.03, with z along the axis of Vzz. These counts move charge from anions to cations, so they compare only between sites with like neighbours, and to about 0.03 electron. A positive imbalance makes Vzz more positive, but uneven p orbitals, which aren't counted, often outweigh it.", "At Sr, O1 and O2, a coarser mesh of k-points may change the gradient by up to a quarter, or by 0.04 × 10²¹ V/m² where it is small."]}, "run_times": {"this_property": ["r²SCAN single point with electric field gradients, 2 runs (20 atoms): 14 s (350 k-points) and 25 s (756 k-points) on 16 vCPUs (Intel Xeon).", "r²SCAN single point (20 atoms, 350 k-points): 11 s on 16 vCPUs (AMD EPYC).", "Together these used 13 vCPU-minutes."]}}